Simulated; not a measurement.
{"formula": "Y5MgRu4", "space_group": "P4/mmm", "property": "plasma frequency and Fermi velocity", "method": {"name": "r²SCAN", "program": "The DFT code and BoltzTraP2 26.3.1", "known_error": "In our tests on 28 metals, its plasma frequencies missed the measured ones by 13% in the median and were mostly too high, most of all in the magnets Fe and FeSn, at 1.7 and 2.6 times the measured."}, "notes": ["BoltzTraP2 interpolated the bands from 4300 irreducible k-points. The sums over the Fermi surface are at 300 K, without spin–orbit coupling. The plasma frequency is Drude's, unscreened. All electrons are taken to have one mean free path λ, which isn't calculated. Correlations that make electrons heavier are left out."], "structure": {"cell": {"a": 3.416, "c": 18.303}, "sites": [["Y", "1a", 0, 0, 0], ["Y", "2g", 0, 0, 0.1837], ["Y", "2g", 0, 0, 0.3656], ["Mg", "1d", 0.5, 0.5, 0.5], ["Ru", "2h", 0.5, 0.5, 0.0929], ["Ru", "2h", 0.5, 0.5, 0.281]], "relaxed_in": "r²SCAN", "starting_structure": "a calculated one from the Alexandria database"}, "values": {"plasma_frequency_eV": 4.86, "rms_fermi_velocity_1e5_m_per_s": 5.66, "resistivity_times_mean_free_path_1e-16_ohm_m2": 12.5, "lowest_plasma_frequency_eV": 4.81, "highest_plasma_frequency_eV": 4.97, "resistivity_times_mean_free_path_along_best_axis_1e-16_ohm_m2": 11.8, "resistivity_times_mean_free_path_along_worst_axis_1e-16_ohm_m2": 12.9}, "ground_state": {"method": "r²SCAN", "program": "dft", "energy_above_hull_meV_per_atom": 13, "magnetic_order": "none"}, "notes_on_the_results": {"notes": ["The plasma frequency is 4.81 eV in the ab plane and 4.97 along c, with a root mean square of 4.86. On their own k-mesh, these sums have 0.60 states per eV and atom at the Fermi level.", "The resistivity times λ is 12.9 × 10⁻¹⁶ Ω m² in the ab plane and 11.8 along c, with a harmonic mean of 12.5."]}, "run_times": {"this_property": ["r²SCAN single point with band energies (10 atoms, 256 k-points, bands at 56 k-points): 21 s on 4 vCPUs (AMD EPYC).", "r²SCAN single point with band energies, 13 runs (10 atoms, 256 k-points): from 8 s (bands at 120 k-points) to 40 s (bands at 1,433 k-points) on 16 vCPUs, summing to 4.5 min.", "BoltzTraP2, band interpolation and Boltzmann transport, 5 runs (10 atoms, 10 bands): from 6 s (56 irreducible k-points) to 25 s (1,600 irreducible k-points) on 4 vCPUs (AMD EPYC), summing to 54 s.", "BoltzTraP2, band interpolation and Boltzmann transport (10 atoms, 10 bands, 4,300 irreducible k-points): 2.1 min on 32 vCPUs (AMD EPYC).", "Together these used 2.4 vCPU-hours."]}}